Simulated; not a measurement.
{"formula": "Hf3Pt4Bi2Sb2", "space_group": "I-42m", "property": "Seebeck coefficient against doping and temperature", "of": {"carriers": "electrons"}, "method": {"name": "Boltzmann equation at a constant relaxation time, on r²SCAN's bands with spin–orbit coupling", "program": "The DFT code and BoltzTraP2 26.3.1", "known_error": "In our tests on 18 doped crystals with gaps under 1 eV in r²SCAN, it missed 76 measured coefficients by 24 μV/K in the median, and nine in ten by under 100."}, "notes": ["BoltzTraP2 interpolated the bands from 263 k-points that symmetry leaves distinct, and misses further points near the edges by about 2 meV.", "In an intermetallic compound of a transition metal, HSE06 can make the gap far too wide.", "The undoped values hang on the gap, and the coefficient above all on the assumption that electrons and holes have the same relaxation time. At 300 K they hold only for a perfect crystal, since a real one's defects can outnumber so few carriers. At 300 K the coefficient can be tens of μV/K off, since the sums count no state over 18 kT from the Fermi level.", "Each mass is that of one parabolic band with as many electrons and the same conductivity or Seebeck coefficient. Those are of the electrons alone, and count the undoped crystal's own among them.", "The values without an axis are for grains of all orientations side by side.", "While one sign of carrier conducts, the coefficient depends on how the relaxation time changes with energy, and not on its length. The second set of values has scattering in proportion to the density of states, which in doped crystals missed measurements by more, nearly always falling short, and sometimes had the wrong sign.", "Doping only moves the Fermi level in the static crystal's bands, which is crude at 10²¹ per cm³. Phonon drag and polarons are left out, and whether the crystal can be so doped or so heated isn't calculated.", "The remaining notes are on the crystal's structure and ground state.", "Without spin–orbit coupling, the gap in r²SCAN of a compound of Pb, Bi or Po can be far wider than the real one, as it is in PbTe and Bi₂Te₃."], "caution": "Some of these results are doubtful; see the notes after them.", "structure": {"cell": {"a": 6.406, "c": 12.699}, "sites": [["Hf", "2a", 0, 0, 0], ["Hf", "4d", 0, 0.5, 0.25], ["Pt", "8i", 0.2323, 0.2323, 0.1354], ["Bi", "4c", 0, 0.5, 0], ["Sb", "4e", 0, 0, 0.2668]], "relaxed_in": "r²SCAN", "starting_structure": "a calculated one from the Open Quantum Materials Database"}, "values": {"net_doping_per_cm3": [1e+18, 1e+19, 1e+20, 1e+21], "seebeck_coefficient_microvolt_per_K": {"300 K": [-368, -181, -55, -42], "600 K": [-422, -268, -109, -69], "900 K": [-144, -291, -164, -94]}, "seebeck_coefficient_with_scattering_by_density_of_states_microvolt_per_K": {"300 K": [-315, -134, -16, 10], "600 K": [-390, -206, -42, 18], "900 K": [-295, -244, -76, 19]}, "seebeck_coefficient_by_axis_microvolt_per_K": {"a": {"300 K": [-368, -181, -56, -26], "600 K": [-424, -268, -109, -49], "900 K": [-159, -291, -159, -73]}, "c": {"300 K": [-363, -177, -43, -131], "600 K": [-400, -261, -110, -166], "900 K": [16, -289, -235, -181]}}, "conductivity_over_relaxation_time_1e18_per_ohm_m_s": {"300 K": [0.096, 0.94, 7.8, 32], "600 K": [0.093, 0.84, 7.0, 32], "900 K": [0.34, 0.78, 6.0, 31]}, "conductivity_over_relaxation_time_by_axis_1e18_per_ohm_m_s": {"a": {"300 K": [0.13, 1.3, 11, 40], "600 K": [0.13, 1.2, 9.9, 40], "900 K": [0.47, 1.1, 8.3, 38]}, "c": {"300 K": [0.019, 0.19, 1.4, 15], "600 K": [0.018, 0.16, 1.2, 17], "900 K": [0.086, 0.16, 1.3, 18]}}, "undoped_seebeck_coefficient_microvolt_per_K": {"300 K": -190, "600 K": -116, "900 K": -86}, "undoped_seebeck_coefficient_with_scattering_by_density_of_states_microvolt_per_K": {"300 K": -738, "600 K": -421, "900 K": -292}, "undoped_seebeck_coefficient_by_axis_microvolt_per_K": {"a": {"300 K": -181, "600 K": -127, "900 K": -104}, "c": {"300 K": -334, "600 K": 24, "900 K": 96}}, "undoped_conductivity_over_relaxation_time_1e18_per_ohm_m_s": {"300 K": 5.8e-05, "600 K": 0.031, "900 K": 0.32}, "undoped_conductivity_over_relaxation_time_by_axis_1e18_per_ohm_m_s": {"a": {"300 K": 8.2e-05, "600 K": 0.044, "900 K": 0.44}, "c": {"300 K": 1.1e-05, "600 K": 0.0068, "900 K": 0.085}}, "undoped_carriers_of_each_sign_per_cm3": {"300 K": 370000000000000.0, "600 K": 2.4e+17, "900 K": 3e+18}, "fermi_level_above_the_conduction_band_bottom_eV": {"300 K": [-0.04, 0.03, 0.18, 0.48], "600 K": [-0.15, -0.02, 0.16, 0.46], "900 K": [-0.19, -0.09, 0.12, 0.44]}, "conductivity_mass_in_electron_masses": {"300 K": [0.29, 0.3, 0.36, 0.89], "600 K": [0.33, 0.33, 0.4, 0.88], "900 K": [0.4, 0.4, 0.47, 0.9]}, "seebeck_mass_in_electron_masses": {"300 K": [0.38, 0.38, 0.4, 1.4], "600 K": [0.39, 0.39, 0.43, 1.2], "900 K": [0.44, 0.45, 0.5, 1.1]}, "highest_power_factor_over_relaxation_time_1e10_W_per_m_K2_s": {"300 K": 5.7, "600 K": 16, "900 K": 28}, "doping_at_that_power_factor_per_cm3": {"300 K": 1e+21, "600 K": 1e+21, "900 K": 1e+21}, "seebeck_coefficient_at_that_power_factor_microvolt_per_K": {"300 K": -42, "600 K": -69, "900 K": -94}, "with_a_coefficient_of_at_least_100_microvolt_per_K": {"highest_power_factor_over_relaxation_time_1e10_W_per_m_K2_s": {"300 K": 3.2, "600 K": 8.6, "900 K": 23}, "doping_at_that_power_factor_per_cm3": {"300 K": 2e+19, "600 K": 6e+19, "900 K": 6e+20}, "seebeck_coefficient_at_that_power_factor_microvolt_per_K": {"300 K": -135, "600 K": -139, "900 K": -100}}, "gap_of_these_bands_eV": 0.54}, "ground_state": {"method": "r²SCAN", "program": "dft", "energy_above_hull_meV_per_atom": 21, "magnetic_order": "none"}, "notes_on_the_results": {"notes": ["The undoped crystal's own electrons and holes change the coefficient by 10 μV/K or more up to 10¹⁸ per cm³ at 600 K and up to 10¹⁹ at 900 K, and the second set's often at heavier doping and lower temperature too. Those values hang on the gap, and on giving electrons and holes the same relaxation time. HSE06 gives these bands a gap of 0.71 eV.", "The bands have a gap of 0.54 eV, against a gap of 0.54 eV without spin–orbit coupling.", "Within 0.3 eV of their bottom, the conduction bands have minima at the zone-boundary point k = (0, 0, 1) (one valley). Here k is in the reciprocal axes of the conventional cell. Valleys with a barrier of under 15 meV between them count as one.", "The highest power factor is sought among the dopings of 10¹⁷ to 10²¹ per cm³ that give the coefficient the carriers' own sign, and leave the Fermi level within 0.5 eV of the gap. At 300, 600 and 900 K it is still rising at one of those limits. At 300, 600 and 900 K its coefficient is under 100 μV/K in size, so the carriers' own conduction of heat would leave a poor thermoelectric."]}, "run_times": {"this_property": ["r²SCAN+SOC single point with band energies, 4 runs (11 atoms, 75 k-points): from 25 s (bands at 20 k-points) to 2.5 min (bands at 115 k-points) on 16 vCPUs (Intel Xeon), summing to 5.6 min.", "BoltzTraP2, band interpolation and Boltzmann transport (11 atoms, 22 bands, 263 irreducible k-points): 10 s on 4 vCPUs (AMD EPYC).", "BoltzTraP2, band interpolation and search for valleys (11 atoms, 22 bands, 263 irreducible k-points): 8 s on 4 vCPUs (AMD EPYC).", "Together these used 91 vCPU-minutes."]}}